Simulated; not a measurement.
{"formula": "LaCuTeSe", "space_group": "P2_1/c", "property": "large polarons", "method": {"name": "r²SCAN+rVV10, by Fröhlich's model and Feynman's solution of it, from the band masses, the Born charges and the vibrations at Γ, with the response to a field in r²SCAN", "program": "dft", "known_error": "In our tests on six simple semiconductors and halides, the electrons' coupling lay within 20% of the value that follows from measurements in five (listed by Devreese, arXiv:cond-mat/0004497) and was half of it in CuCl (whose measured phonon we took from memory), and holes, edges of d or f bands and compounds of Pb, Bi or Po weren't tested."}, "notes": ["Spin–orbit coupling is left out. Where an edge is made of the levels of Te or Se, other than s levels, it can change that carrier's mass severalfold, and the other values change with the mass.", "Masses are in electron masses, at the polar phonons' energy from each band edge, and α is the Fröhlich coupling. The model leaves out short-range forces, which can trap a carrier whatever its α.", "The remaining notes are on the crystal's structure and ground state.", "r²SCAN+rVV10 puts Cu's and Ag's filled d levels too high, so such a compound's gap is typically 0.6 to 1.1 eV too narrow, and can close.", "With spin–orbit coupling a gap in r²SCAN+rVV10 is usually too narrow, so it needn't be nearer the real one than the gap without."], "caution": "Some of these results are doubtful; see the notes after them.", "structure": {"cell": {"a": 6.645, "b": 7.897, "c": 7.573, "beta": 94.96}, "sites": [["La", "4e", 0.1582, 0.0353, 0.2842], ["Cu", "4e", 0.4453, 0.655, 0.4549], ["Te", "4e", 0.3801, 0.1059, 0.7234], ["Se", "4e", 0.0967, 0.7254, 0.5002]], "relaxed_in": "r²SCAN+rVV10", "starting_structure": "a calculated one from the Open Quantum Materials Database"}, "values": {"electron_frohlich_coupling": 0.713, "electron_polaron_binding_meV": 14, "electron_polaron_mass_m_e": 0.39, "hole_frohlich_coupling": 0.686, "hole_polaron_binding_meV": 14, "hole_polaron_mass_m_e": 0.37, "mean_longitudinal_polar_phonon_meV": 19}, "ground_state": {"method": "r²SCAN+rVV10", "program": "dft", "energy_above_hull_meV_per_atom": 0, "magnetic_order": "none"}, "notes_on_the_results": {"notes": ["ε∞ is 11.17 and ε₀ is 21.0, and 1/ε∞ − 1/ε₀, as a mean over directions, is 0.0419. The longitudinal polar modes that screen most lie between 11 and 25 meV.", "Electrons, at Γ: the conductivity mass is 0.34, and α uses ⟨√m⟩² = 0.40. Summed over the polar modes, α is 0.71, and with a mean phonon of 20 meV the length √(ħ/2mω) is 22.1 Å. The polaron is bound by 14.1 meV, and its mass is 0.39. With the band's anisotropy, the coupling is taken to add to the polaron's mass as α = 0.88 would in a round band. By direction and band, the masses run from about 0.18 to 1.4 or more, so one mass stands for them only roughly.", "Holes, at Γ: the conductivity mass is 0.31, and α uses ⟨√m⟩² = 0.38. Summed over the polar modes, α is 0.69, and with a mean phonon of 20 meV the length √(ħ/2mω) is 22.6 Å. The polaron is bound by 13.6 meV, and its mass is 0.37. With the band's anisotropy, the coupling is taken to add to the polaron's mass as α = 0.91 would in a round band. By direction and band, the masses run from about 0.13 to 0.81 or more, so one mass stands for them only roughly.", "With so narrow a calculated gap, ε∞ and a light band's mass can be far off, and the polarons' values with them."]}, "run_times": {"this_property": ["r²SCAN+rVV10 finite-difference Γ-point phonons with their ground state (16 atoms, 112 k-points): 5.7 min on 16 vCPUs (AMD EPYC).", "r²SCAN DFPT permittivity and Born charges with their ground state (16 atoms, 112 k-points, further k-points of its own for the field's response): 5.9 min on 16 vCPUs (Intel Xeon).", "r²SCAN+rVV10 single point with band energies (16 atoms, 60 k-points, bands at 105 k-points): 43 s on 16 vCPUs (Intel Xeon).", "Together these used 3.3 vCPU-hours."]}}